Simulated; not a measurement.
{"formula": "MgFeGa4O8", "space_group": "Cm", "property": "orbital make-up of the electronic states", "method": {"name": "r²SCAN+U (U = 2.5 eV on Fe), with Löwdin's projections of the states", "program": "our DFT code", "known_error": "In our tests on eleven compounds of Cr to Ni, VASP's U, which acts on other orbitals than our DFT code's, gave the d states 1 to 9 points more of the valence edge, in one made the lowest empty state another band's, and moved the d states' centre up by up to 0.4 eV and the anion's p down by up to 0.6 in the five where those were compared, while another choice of orbitals often changes a share by 10 to 60% of itself."}, "notes": ["Our DFT code projects the states on free atoms' orbitals, made orthogonal by Löwdin's method, and our own script averages over energy, so counts and shares are approximate.", "A shell's centre is the mean energy of the middle 80% of its filled states, over all its element's atoms, and its marks are the means around their 10% and 90% points. Its count includes its share of the bonds, so a formally empty shell has one too.", "What a shell has below the lowest energy that is counted, as in the 2s bands of N, O and F, is left out, so its count can be short.", "Energies are from the valence-band top, and states are counted down to −12 eV, or −17 for Ga 4s. A shell may have gaps between its marks, so its centre is a mean and needn't be a level. Weight in a distant band can pull a mark far out, and the centre too.", "The U lowers the filled states of the shell that it acts on and raises the empty ones, so these figures depend on its size.", "The shares of the highest filled and the lowest empty state are means over any states that are degenerate with them. Those within 0.3 eV can differ, since a flatter band nearby can outweigh that state.", "The remaining notes are on the crystal's structure and ground state.", "In our tests on oxides, the gap in r²SCAN with a U missed measured ones by 0.5 eV on average, and was about as often too wide as too narrow.", "r²SCAN+U can choose the wrong magnetic order, or give one to a crystal that really has none.", "With a U, an order of the d orbitals can distort a crystal far more than it really does."], "caution": "Some of these results are doubtful; see the notes after them.", "structure": {"cell": {"a": 10.239, "b": 5.908, "c": 5.887, "beta": 124.94}, "sites": [["Mg", "2a", 0, 0, 0], ["Fe", "2a", 0.377, 0, 0.1314], ["Ga", "2a", 0.3757, 0, 0.6394], ["Ga", "2a", 0.7585, 0, 0.2763], ["Ga", "4b", 0.1313, 0.2439, 0.6383], ["O", "2a", 0.1277, 0, 0.8536], ["O", "2a", 0.1382, 0, 0.4096], ["O", "2a", 0.6228, 0, 0.8728], ["O", "2a", 0.6301, 0, 0.4102], ["O", "4b", 0.3627, 0.2349, 0.8576], ["O", "4b", 0.3898, 0.2407, 0.407]], "relaxed_in": "r²SCAN+U (U = 2.5 eV on Fe)", "starting_structure": "a calculated one from the Alexandria database"}, "values": {"filled_shells": {"Fe 3d": {"electrons_per_atom": 6.2, "centre_eV": -3.25, "lower_mark_eV": -6.3, "upper_mark_eV": -0.2}, "Ga 4s": {"electrons_per_atom": 0.5, "centre_eV": -7.87, "lower_mark_eV": -9.0, "upper_mark_eV": -5.7}, "Ga 4p": {"electrons_per_atom": 0.7, "centre_eV": -5.86, "lower_mark_eV": -7.5, "upper_mark_eV": -4.0}, "O 2p": {"electrons_per_atom": 5.1, "centre_eV": -4.72, "lower_mark_eV": -7.5, "upper_mark_eV": -2.9}}, "shares_within_0.3_eV_of_the_valence_band_top_percent": {"Fe 3d": 91, "O 2p": 7, "Ga 4s": 1, "the rest": 1}, "shares_within_0.3_eV_of_the_conduction_band_bottom_percent": {"Ga 4s": 45, "Ga 4p": 7, "O 2p": 5, "the rest": 43}, "shares_of_the_highest_filled_state_percent": {"Fe 3d": 90, "O 2p": 8, "Ga 4s": 1, "the rest": 1}, "shares_of_the_lowest_empty_state_percent": {"Ga 4s": 48, "Ga 4p": 5, "O 2p": 1, "the rest": 46}}, "ground_state": {"method": "r²SCAN+U", "program": "our DFT code", "energy_above_hull_meV_per_atom": 46, "magnetic_order": "antiferromagnetic"}, "notes_on_the_results": {"notes": ["The rest of the states lies in shells that aren't named, such as most elements' outer s, or in no orbital, as between the atoms. At the conduction-band bottom it is so large that the named shells are a poor description. Most metals' empty p shells aren't projected on, so their neighbours' counts and shares take in part of that weight.", "The remaining notes are on the crystal's structure and ground state.", "The crystal's structure is within 0.1 Å of space group R3m.", "The crystal's relaxation began in space group R3m with 14 atoms in the primitive cell, and didn't keep that symmetry.", "The electrons with a U may settle in several states, and this is the lowest that a search found in this cell."]}, "run_times": {"this_property": ["Our DFT code, r²SCAN+U single point with density of states (28 atoms, 6×6×6 k-mesh, 12×12×12 k-mesh for the density of states, spin-polarised): 12 min on 16 vCPUs (AMD EPYC)."]}}